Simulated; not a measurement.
{"formula": "VSiO(PO4)2", "space_group": "P4/ncc", "property": "pair of antisites", "of": {"defect": "Si and V on each other's sites", "charge": 0}, "method": {"name": "r²SCAN+U (U = 1 eV on V) supercell, relaxed in a fixed cell", "program": "dft", "known_error": "It wasn't checked against measurement; in our tests larger cells changed it by up to 0.52 eV, and may change it by more where the two atoms aren't neighbours or leave their sites."}, "notes": ["Two nearby atoms of unlike elements, from among Si and V, were exchanged in an antiferromagnetic supercell of 104 atoms that repeats every 11.9 Å, and all atoms were relaxed in the fixed cell.", "Only the neutral defect was calculated, though in a crystal with a gap a charged one may cost less.", "The remaining notes are on the crystal's structure and ground state.", "r²SCAN+U can choose the wrong magnetic order, or give one to a crystal that really has none.", "A U can give moments to a compound with one d electron that really has none, as it does the metal SrVO₃, and VO₂, whose ions really pair."], "caution": "Some of these results are doubtful; see the notes after them.", "structure": {"origin_choice": 2, "cell": {"a": 8.739, "c": 8.151}, "sites": [["V", "4c", 0.25, 0.25, 0.1445], ["Si", "4b", 0.75, 0.25, 0], ["P", "8f", 0.0706, 0.9294, 0.25], ["O", "4c", 0.25, 0.25, 0.4489], ["O", "16g", 0.0886, 0.0963, 0.6902], ["O", "16g", 0.1094, 0.6905, 0.6115]], "relaxed_in": "r²SCAN+U (U = 1 eV on V)", "starting_structure": "a measured one from the Crystallography Open Database"}, "values": {"energy_to_exchange_two_nearby_atoms_eV": 3.55}, "ground_state": {"method": "r²SCAN+U", "program": "dft", "energy_above_hull_meV_per_atom": 6, "magnetic_order": "antiferromagnetic", "kind_of_order_is_decided_in_this_method": false}, "notes_on_the_results": {"notes": ["The pair is Si–V (4.53 Å), whose exchange takes 3.55 eV.", "The mean distance to the atoms that were nearest to each site goes from 1.61 to 1.77 Å with V on Si's site (4 O) and from 1.59 to 1.57 Å with Si on V's site (1 O). The only distance that shortens by 0.4 Å or more, to under 3.6 Å, is O–O, from 3.90 to 3.46 Å.", "The exchanged atoms' moments: V +0.7 μB, against +0.7 on its own site. Each is counted in a sphere whose size follows the atom's shortest bond, so part of a change can come from that. The crystal's gap in r²SCAN+U is 2.61 eV, and the swap leaves 1.0 electrons in it, about 0.3 eV above the valence band, and 1.0 empty states in it, about 0.8 eV above the valence band, and 1.0 empty states in it, about 1.7 eV above the valence band, and 2.0 empty states in it, about 2.2 eV above the valence band. Further empty levels lie down to about 0.3 eV under the conduction band, and further filled levels lie up to about 0.2 eV above the valence band.", "With a U, electrons can settle in several states. Those beside the swap weren't fully searched, and no start moved an electron between atoms, so a lower state may have been missed.", "A learned potential (PET-OMat) gave DFT its first guess, and found no other low minimum by pushing the atoms around this pair, leaving aside any in which it goes back.", "The remaining notes are on the crystal's structure and ground state.", "The magnetic order is undecided, since the lowest states are too close to rank with confidence.", "The gap depends on the order: in r²SCAN+U and on the same k-points, another state, with a net moment of 1.0 μB per formula unit, has a gap that is 0.11 eV narrower."]}, "run_times": {"this_property": ["The learned potential PET-OMat, relaxations of a supercell with an antisite pair (104 atoms, 1 defect position): 5.9 min on 16 vCPUs (AMD EPYC).", "r²SCAN+U relaxation in a fixed cell, 2 runs (104 atoms, 2×2×2 k-mesh, spin-polarised): 1.8 min (6 steps) and 5.2 min (10 steps) on 16 vCPUs (AMD EPYC).", "r²SCAN+U single point, 5 runs (spin-polarised): from 12 s (52 atoms, 16 k-points) to 1.9 min (104 atoms, 16 k-points) on 16 vCPUs (AMD EPYC), summing to 5.6 min.", "Together these used 4.9 vCPU-hours.", "Its runs, timed or not, include those on the perfect crystal."]}}